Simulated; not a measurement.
{"formula": "SrRhPdSn2", "space_group": "P4/nmm", "property": "Mössbauer parameters", "of": {"nucleus": "119Sn"}, "method": {"name": "r²SCAN", "program": "dft", "known_error": "In our tests its isomer shifts missed 27 measured ones by 0.12 mm/s on average, and its splittings were typically a quarter off, and too large for tin(II)."}, "notes": ["The parameters are for atoms at rest. Velocities are for the γ ray of 23.87 keV. The splitting has the sign of eQVzz, for the excited level's tabulated quadrupole moment Q of −132 mb (Stone, IAEA, INDC(NDS)-0833, 2021). A site's number counts its element's sites in the structure's order.", "The isomer shift is against CaSnO₃ or SnO₂, from the density at the nucleus by a straight line that is fitted to the measured shifts of 27 sites. How well it ranks similar crystals hasn't been tested.", "Spin–orbit coupling is left out, which can move the gradients at and beside Sn. In our tests it moved some heavy elements' by next to nothing, and Bi's in Bi₂Se₃ by over half."], "structure": {"origin_choice": 2, "cell": {"a": 4.49, "c": 11.221}, "sites": [["Sr", "2c", 0.25, 0.25, 0.2437], ["Rh", "2a", 0.75, 0.25, 0], ["Pd", "2c", 0.25, 0.25, 0.6378], ["Sn", "2b", 0.75, 0.25, 0.5], ["Sn", "2c", 0.25, 0.25, 0.8787]], "relaxed_in": "r²SCAN", "starting_structure": "a calculated one from the Open Quantum Materials Database"}, "values": {"sites": {"Sn1": {"isomer_shift_mm_per_s": 1.86, "quadrupole_splitting_mm_per_s": 1.25, "Vzz_1e21_V_per_m2": -15.1, "asymmetry": 0, "Vzz_axis": "along c"}, "Sn2": {"isomer_shift_mm_per_s": 1.75, "quadrupole_splitting_mm_per_s": 0.35, "Vzz_1e21_V_per_m2": -4.27, "asymmetry": 0, "Vzz_axis": "along c (towards a neighbouring Pd)"}}, "mean_isomer_shift_mm_per_s": 1.8}, "ground_state": {"method": "r²SCAN", "program": "dft", "energy_above_hull_meV_per_atom": 0, "magnetic_order": "none"}, "notes_on_the_results": {"notes": ["By Löwdin's projections, Sn1's valence shell holds 1.36 s and 2.72 p electrons, of which the p orbital along the axis of Vzz holds 1.08 electrons, and the two across it 0.82 each on average; Sn2's valence shell holds 1.33 s and 2.77 p electrons, of which the p orbital along the axis of Vzz holds 0.97 electrons, and the two across it 0.90 each on average. These counts move charge from anions to cations, so they compare only between sites with like neighbours, and to about 0.03 electron. In our tests such counts followed large changes of a gradient, but not always those of about 10%. In a few test crystals an s electron was worth about +3.6 mm/s of shift, and a p electron −0.4."]}, "run_times": {"this_property": ["r²SCAN single point with electric field gradients (10 atoms, 1,620 k-points): 18 s on 16 vCPUs (AMD EPYC).", "r²SCAN single point with electric field gradients (10 atoms, 784 k-points): 31 s on 4 vCPUs (AMD EPYC).", "r²SCAN single point (10 atoms, 384 k-points): 29 s on 4 vCPUs (AMD EPYC).", "Together these used 8.8 vCPU-minutes."]}}